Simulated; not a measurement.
{"formula": "ZrNb2V9", "space_group": "R-3m", "property": "electric field gradients and quadrupole couplings", "method": {"name": "r²SCAN", "program": "dft", "known_error": "In our tests on 74 crystals, 83 quadrupole couplings of various elements lay typically 10% from the measured ones, and within 25% four times in five, though small ones can be far off."}, "notes": ["The gradients are for atoms at rest. Vzz is the tensor's principal value of largest size. A coupling is the size of eQVzz/h, for the isotope's tabulated quadrupole moment Q (Stone, IAEA, INDC(NDS)-0833, 2021). A site's number counts its element's sites in the structure's order."], "values": {"sites": {"Zr": {"Vzz_1e21_V_per_m2": 7.12, "asymmetry": 0.0, "isotope": "91Zr", "quadrupole_coupling_size_MHz": 30.3, "highest_NQR_line_MHz": 9.09}, "Nb": {"Vzz_1e21_V_per_m2": 3.75, "asymmetry": 0.0, "Vzz_axis": "along c", "isotope": "93Nb", "quadrupole_coupling_size_MHz": 29.0, "highest_NQR_line_MHz": 4.84}, "V1": {"Vzz_1e21_V_per_m2": 4.57, "asymmetry": 0.0, "isotope": "51V", "quadrupole_coupling_size_MHz": 5.75, "highest_NQR_line_MHz": 1.23}, "V2": {"Vzz_1e21_V_per_m2": 5.05, "asymmetry": 0.0, "isotope": "51V", "quadrupole_coupling_size_MHz": 6.35, "highest_NQR_line_MHz": 1.36}, "V3": {"Vzz_1e21_V_per_m2": 2.2, "asymmetry": 0.19, "isotope": "51V", "quadrupole_coupling_size_MHz": 2.76, "highest_NQR_line_MHz": 0.589}}}, "structure": {"cell": {"a": 5.22, "c": 23.336}, "sites": [["Zr", "3a", 0, 0, 0], ["Nb", "6c", 0, 0, 0.1455], ["V", "3b", 0, 0, 0.5], ["V", "6c", 0, 0, 0.3329], ["V", "18h", 0.1649, 0.8351, 0.25]], "relaxed_in": "r²SCAN", "starting_structure": "a calculated one from the Alexandria database"}, "ground_state": {"method": "r²SCAN", "program": "dft", "energy_above_hull_meV_per_atom": 104, "magnetic_order": "none"}, "notes_on_the_results": {"notes": ["By Löwdin's projections, Nb's d orbitals hold 4.34 electrons, and dxy + dx²−y² − (dxz + dyz)/2 − dz² is +0.02, with z along the axis of Vzz. These counts move charge from anions to cations, so they compare only between sites with like neighbours, and to about 0.03 electron. A positive imbalance makes Vzz more positive, but uneven p orbitals, which aren't counted, often outweigh it.", "At Zr, V1, V2 and V3, a coarser mesh of k-points may change the gradient by up to a quarter, or by 0.04 × 10²¹ V/m² where it is small."]}, "run_times": {"this_property": ["r²SCAN single point with electric field gradients (12 atoms, 1,323 k-points): 20 s on 16 vCPUs (Intel Xeon).", "r²SCAN single point with electric field gradients (12 atoms, 500 k-points): 13 s on 4 vCPUs (AMD EPYC).", "r²SCAN single point (12 atoms, 500 k-points): 17 s on 4 vCPUs (AMD EPYC).", "Together these used 7.3 vCPU-minutes."]}}